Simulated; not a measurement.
{"formula": "SrAg2SnBr6", "space_group": "R-3", "property": "relaxed structure and formation energy", "method": {"name": "r²SCAN+rVV10", "program": "dft"}, "notes": ["The values with spin–orbit coupling rest on a further run, with no atom moved. All the others leave it out.", "The hull is built from a list of measured and predicted phases of these elements, in the same method. Most of those were relaxed by a learned potential and then loosely by DFT, which in a few left the potential's cell as it was.", "In our tests the cohesive energies of 22 transition metals missed by 0.4 eV per atom on average, and a compound carries its elements' errors in proportion.", "Our list of phases has no other structure of this formula, so none was compared.", "r²SCAN+rVV10 puts Cu's and Ag's filled d levels too high, so such a compound's gap is typically 1 to 2 eV too narrow, and can close."], "values": {"formation_energy_eV_per_atom": -1.099, "energy_above_hull_meV_per_atom": 53, "cohesive_energy_eV_per_atom": 3.16, "band_gap_eV": 3.02, "gap_is_direct": false, "least_direct_gap_eV": 3.13, "density_g_per_cm3": 4.79, "volume_Å3_per_atom": 31.23, "magnetic_order": "none", "formation_energy_with_spin_orbit_eV_per_atom": -1.091, "band_gap_with_spin_orbit_eV": 2.97, "least_direct_gap_with_spin_orbit_eV": 3.04, "dimensions_of_bonding": 3, "is_polar": false, "nearest_neighbours_Å": {"Ag–Br": 2.85, "Sn–Br": 2.96, "Sr–Br": 3.04}, "neighbours": {"Ag": "6 Br (3 at 2.85 and 3 at 2.93 Å) [AgBr₆ octahedron]", "Sr": "6 Br at 3.04 Å [SrBr₆ octahedron]", "Sn": "6 Br at 2.96 Å [SnBr₆ octahedron]", "Br": "2 Ag at 2.85 and 2.93 Å, 1 Sn at 2.96 Å and 1 Sr at 3.04 Å"}, "shortest_distances_of_other_pairs_Å": {"Ag–Sn": 3.5}, "lowest_mixture_of_other_formulas": [{"formula": "Sr2AgBr5", "space_group": "C2/c", "share_of_atoms": 0.4, "formation_energy_eV_per_atom": -1.929, "structure_is_by_analogy": true}, {"formula": "AgBr", "space_group": "Fm-3m", "share_of_atoms": 0.3, "formation_energy_eV_per_atom": -0.436, "structure_is_from": "the Materials Project"}, {"formula": "SnBr2", "space_group": "Pnma", "share_of_atoms": 0.3, "formation_energy_eV_per_atom": -0.832, "structure_is_from": "the Materials Project"}], "energy_above_that_mixture_meV_per_atom": 53}, "structure": {"cell": {"a": 7.22, "c": 20.756}, "sites": [["Ag", "6c", 0, 0, 0.3313], ["Sr", "3a", 0, 0, 0], ["Sn", "3b", 0, 0, 0.5], ["Br", "18f", 0.0038, 0.352, 0.9191]], "relaxed_in": "r²SCAN+rVV10", "before_relaxation": {"source": "a calculated one from the Alexandria database", "space_group": "R3", "cell": {"a": 7.502, "c": 21.139}, "sites": [["Ag", "3a", 0, 0, 0], ["Ag", "3a", 0, 0, 0.4168], ["Sr", "3a", 0, 0, 0.6746], ["Sn", "3a", 0, 0, 0.1923], ["Br", "9b", 0.0028, 0.6578, 0.5959], ["Br", "9b", 0.0284, 0.3536, 0.7567]]}}, "notes_on_the_results": {"notes": ["DFT reaches this structure both by itself and after a learned potential has taken the relaxation's first steps. No distortion of lower symmetry was looked for, except any that an order of spins or orbitals brings, so the crystal may be unstable against one.", "The crystal's relaxation began in space group R3 with 10 atoms in the primitive cell, and ended within 0.03 Å of the higher symmetry of space group R-3.", "Through its 6 Br, Ag shares a face with 1 Sn, edges with 3 Ag and 3 Sr, and corners with 3 Sn. Through its 6 Br, Sr shares edges with 6 Ag, and corners with 6 Sn. Through its 6 Br, Sn shares faces with 2 Ag, and corners with 6 Ag and 6 Sr.", "The formation energy is relative to fcc Ag, fcc Sr (ferromagnetic in r²SCAN+rVV10, unlike the real metal; the moments lower that metal by about 8 meV per Sr atom), grey Sn and solid Br₂.", "No moments survive from a start with parallel spins.", "The band gap is indirect, from a point near k = (0.43, 0.14, 0.25) to a point near k = (0, 0, 1). The least direct gap lies at the zone-boundary point k = (0.5, 0, 0.5). Here k is in the reciprocal axes of the conventional cell."], "on_the_method": {"known_error": "On compounds with a large volume per atom in our tests, it missed measured formation enthalpies by 0.06 eV per atom and volumes by 1.7% on average. Its competing phases and elements may have used any of our builds. Put on one zero, their energies agreed within 0.13 meV per atom in nine of ten, but about one magnetic run in fifty ended in another state."}}, "run_times": {"relaxation_and_ground_state": ["The learned potential PET-MAD, first guess at the structure, which DFT may not use (10 atoms): 22 s on 4 vCPUs (AMD EPYC).", "r²SCAN+rVV10 single point, 3 runs (10 atoms): from 9 s (25 k-points) to 22 s (50 k-points, spin-polarised) on 4 vCPUs (Intel Xeon), summing to 44 s.", "r²SCAN+rVV10 relaxation, 3 runs (10 atoms): from 6 s (5×5×5 k-mesh, 2 steps) to 12 s (50 k-points, 6 steps) on 16 vCPUs, summing to 27 s.", "r²SCAN+rVV10 relaxation (10 atoms, 25 k-points, 8 steps): 24 s on 4 vCPUs (Intel Xeon).", "r²SCAN+rVV10 single point with band energies, 2 runs (10 atoms, 50 k-points): 10 s (bands at 54 k-points) and 13 s (bands at 52 k-points) on 16 vCPUs (Intel Xeon).", "r²SCAN+rVV10 single point with band energies, 2 runs (10 atoms, 50 k-points): 15 s (bands at 7 k-points) and 20 s (bands at 22 k-points) on 4 vCPUs (Intel Xeon).", "r²SCAN+rVV10+SOC single point with band energies (10 atoms, 25 k-points, bands at 11 k-points): 8 s on 16 vCPUs (AMD EPYC).", "Together these used 24 vCPU-minutes."]}}